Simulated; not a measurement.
{"what": "Modifying a surface, as before an etch: NH₂ replaced by Cl, on AlN(10-10), with one NH₂ on each top Al and one H on each top N", "coverage": "6 exchanges in the cell, which is 6.5 per nm², or 1 for each (1×1) cell of the unreconstructed face", "series": "The coverage changes, through 1, 2, 4 and 6 in the cell.", "method": "Plane-wave PAW DFT in our DFT code, with a smooth cutoff centred on 570 eV, a Γ-centred 2×2 mesh, a dipole correction, and Gaussian smearing of 0.02 eV, extrapolated to zero. Slabs and gases were relaxed in r²SCAN+rVV10. RPBE, rev-vdW-DF2 and HSE06 are single points on the r²SCAN+rVV10 structures and lattice, and of those only rev-vdW-DF2 has dispersion. The cell keeps the untreated lattice, so a modified layer can be strained. Energies have no zero-point, thermal or spin–orbit terms, and none is a barrier. Each slab's energy had a search for lower electronic states, spin-polarised ones included (a lighter one in HSE06). Each gas is the lowest of a few shapes, in each functional's own lowest spin, which needn't be the measured ground state.", "starting_surface": "Al₄₈H₃₆N₆₀, over 92.6 Å². The slab was cut from the bulk crystal, with 4 bilayers and the same ending on its back. That and the lowest 2 bilayers are held. The best arrangements from annealing with the learned potential PET-MAD-S were at most 0.01 eV lower in DFT.", "search": "Basin hopping with short anneals, on the learned potentials PET-MAD-XS and PET-MAD-S (1.6), which have no spin, tried 14,740 structures, with the added atoms on the surface, in its bonds and beneath it. The lowest structures on like materials, from other starting surfaces and with other added elements were also tried here, first on a learned potential. The surface's own atoms could move, but none was added or lost beyond the exchange, which fixes only the net composition. A structure didn't count if a molecule had come off (but for a hydride that hydrogen bonds hold), if two like added atoms had bonded, if one lay among the held atoms, or if it stood over 6 Å above the starting top. DFT calculated 5 of them and relaxed 2, with PET-MAD-S choosing the optimiser's steps. The lowest in this cell needn't be the real surface's form, nor one that it can reach.", "known_errors": "This surface's values haven't been checked against measurements. On elemental metals, r²SCAN+rVV10 overbound 14 measured adatoms by a mean 12% of their bonds (0.41 eV), and RPBE erred by 5%. Against nine measured enthalpies of reactions among main-group gases, the bare electronic energies were off by a mean 2% (0.16 eV) in r²SCAN+rVV10, 8% in RPBE, 5% in rev-vdW-DF2 and 2% in HSE06. Against four of tungsten's fluorides, which also lack spin–orbit coupling, r²SCAN+rVV10 overbound by a mean 7% (0.9 eV). Removal energies haven't been checked against measurements, and aren't etch rates. They can jump by several eV between coverages, with how well the hole heals. Of about 1,600 whose remaining atoms another calculation also reached, a fifth were over 10% lower with the rest in its lowest known form. RPBE's removal energies can be far below the others'. In one test each on Si, TiN and HfO₂, relaxing the slabs in RPBE at its own volume raised them by 1, 5 and 19% (up to 0.65 eV), which closed under a fifth of that difference. A second search, twice as hard and from another seed, ended over 0.05 eV a cell above or below the first in 3 of 78 plain overlayers, and in 33 of 76 rebuilt layers. Those 33 differed by a median 3% of the mean reaction energy (0.04 eV), and four by over 10%. On the same structures and one k-point, VASP differed from our DFT code by a mean 0.7% in both 173 reaction energies (0.01 eV) and 100 removal energies (0.03 eV).", "lowest_structure_in_r²SCAN+rVV10": "The added atoms lie on the surface, and break none of its back bonds.", "reaction_energies_eV (negative is downhill)": [{"reaction": "NH₂(surface) + HCl(g) → Cl(surface) + NH₃(g)", "mean_from_the_starting_surface": {"r²SCAN+rVV10": -0.81, "RPBE": -0.77, "rev-vdW-DF2": -0.76, "HSE06": -0.8}, "methods_on_its_sign": "they agree", "mean_from_4_to_6_in_the_cell": {"r²SCAN+rVV10": -0.46, "RPBE": -0.4, "rev-vdW-DF2": -0.41, "HSE06": -0.44}}, {"reaction": "NH₂(surface) + 1/2 Cl₂(g) → Cl(surface) + 1/2 N₂(g) + H₂(g)", "mean_from_the_starting_surface": {"r²SCAN+rVV10": -0.77, "RPBE": -0.87, "rev-vdW-DF2": -0.78, "HSE06": -0.67}, "methods_on_its_sign": "they agree"}], "taking_off_an_atom": {"about": "The energy to take one atom of the surface into the gas, alone or with ligands from within 5 Å. PET-MAD-S ranked up to 12 unlike atoms that have enough within that reach, mostly with only their own and the nearest others, and DFT relaxed what the easiest of those left behind. That had no further search, so each value is an upper bound on its reaction's energy in this cell. A lone atom was taken from a modified site. Bonds and moves are net changes, since a like atom can drop into the hole. Only these products were tried.", "from_this_surface": [{"leaves_as": "AlCl₃(g)", "its_unpaired_electrons_in_r²SCAN+rVV10": 0, "energy_eV": {"r²SCAN+rVV10": 6.47, "RPBE": 4.22, "rev-vdW-DF2": 6.0, "HSE06": 5.61}, "methods_on_the_sign": "they agree", "bonds_cut": {"Al–N": 3, "Al–Cl": 2}, "net_bonds_gained_by_the_rest": {"Al–N": 1}, "its_ligands": "It had 1 of its 3 ligands, and took 2 from other atoms.", "atoms_tried": 2, "largest_move_of_the_rest_Å": 0.69}]}, "the_modified_layer": {"about": "All in r²SCAN+rVV10, as means over each group. For the surface's own atoms, two numbers are the values before and after the modification. Bonds are judged by distance. A back bond joins two of the starting surface's atoms, other than H and terminal groups, and counts as broken once it's 25% longer or another atom has gone into it. ICOHP (more negative for a stronger covalent bond, and not a bond energy) and the bond order ICOBI come from our DFT code's own, still provisional projection, and compare only between bonds of the same elements. Bader's charges are left out where their basins are in doubt. Löwdin's depend on the projection, and show only trends.", "added_atoms": [{"atoms": "6 Cl, bonded to 1 Al", "height_over_those_Å": 2.03, "Bader_charge_e": -0.82, "Löwdin_charge_e": -0.28, "Cl–Al": {"length_Å": 2.114, "ICOHP_eV": -7.45, "ICOBI": 0.86}}], "lowest_and_highest_added_atom_over_the_starting_top_Å": [-0.48, -0.48], "mean_distance_to_the_nearest_like_added_atom_Å": {"Cl": 3.1}, "the_surface's_atoms": [{"atoms": "6 Al, bonded to 1 Cl of the added atoms", "rise_Å": -0.02, "Bader_charge_e": [2.51, 2.5], "change_of_Löwdin_charge_e": -0.09, "back_bonds_an_atom": {"before": 3.0, "kept": 3.0}, "kept_back_bonds": {"to": "N", "length_Å": [1.898, 1.891], "ICOHP_eV": [-5.41, -5.33], "ICOBI": [0.58, 0.577]}}], "broken_back_bonds_in_the_cell": 0}, "levels_eV": {"about": "The edges are the highest filled and lowest empty levels on the mesh, from the vacuum over the top face. The whole slab's are often states of its untreated back, so the upper half's take only levels with a third or more of their weight above about the starting slab's middle, and can jump by 1 eV or more as a level crosses that share. They are a thin slab's, which may be surface states, and aren't the bulk's ionisation energy or electron affinity.", "edges": {"r²SCAN+rVV10": {"before": {"whole_slab": [-5.29, -1.14], "upper_half": [-5.29, -1.14]}, "after": {"whole_slab": [-7.04, -3.53], "upper_half": [-7.04, -2.94]}}, "HSE06": {"before": {"whole_slab": [-5.93, -1.02], "upper_half": [-5.93, -1.02]}, "after": {"whole_slab": [-7.63, -3.46], "upper_half": [-7.63, -2.84]}}}, "rise_of_the_vacuum_level_over_the_held_atoms'_potential": {"r²SCAN+rVV10": 2.46, "RPBE": 2.37, "rev-vdW-DF2": 2.36, "HSE06": 2.49}}, "other_structures": {"others_that_r²SCAN+rVV10_relaxed_to_within_0.01_to_0.2_eV_a_cell": 0, "some_with_other_sites_or_bonds (which needn't be the next lowest)": [{"r²SCAN+rVV10_energy_above_this_one_eV_a_cell": 1.16, "added_atoms": "6 Cl bonded to 1 Al. Broken bonds of the surface's own: 2. New ones: 2."}]}, "structure": {"about": "Relaxed in r²SCAN+rVV10, in Cartesian Å, and without its 96 deepest atoms.", "cell": [[10.556, 0.0, 0.0], [-4.685, 8.773, 0.0], [0.0, 0.0, 34.0]], "added": ["Cl 0.87 8.25 15.56", "Cl 0.48 2.40 15.56", "Cl 5.95 5.33 15.56", "Cl -1.86 6.78 15.56", "Cl 8.30 0.93 15.56", "Cl 3.22 3.86 15.56"], "others": ["H 1.50 0.49 14.40", "H 1.89 6.34 14.40", "H 6.97 3.42 14.40", "H 4.24 1.95 14.39", "H 4.63 7.80 14.39", "H -0.84 4.88 14.39", "Al -2.13 7.29 13.53", "Al 8.03 1.45 13.53", "Al 2.95 4.37 13.53", "Al 0.60 8.76 13.53", "Al 0.21 2.91 13.53", "Al 5.68 5.83 13.53", "N 1.66 0.19 13.43", "N 2.06 6.03 13.43", "N 7.14 3.11 13.43", "N -0.68 4.57 13.43", "N 4.40 1.65 13.43", "N 4.79 7.50 13.43", "N -3.23 6.06 12.61", "N -0.50 7.52 12.61", "N 1.85 3.13 12.61", "N 6.93 0.21 12.61", "N -0.89 1.67 12.61", "N 4.58 4.60 12.61", "Al 2.73 1.48 12.59", "Al -2.35 4.40 12.59", "Al 0.39 5.87 12.59", "Al 3.12 7.33 12.59", "Al -0.01 0.02 12.59", "Al 5.47 2.94 12.59"]}, "beyond_DFT": {"method": "The RPA is exact exchange and the random-phase approximation's correlation on PBEsol's orbitals, in our DFT code, as single points without spin on the r²SCAN+rVV10 structures, and rSE adds renormalised single excitations. The slabs have one shifted k-point, or 2×2 where that needed a large correction, and 10 Å or more of vacuum, and the response a cutoff of 200 eV, with our DFT code's own corrections for the mesh and that cutoff. A 2×2 mesh moved three such energies by at most 2%, and six with large corrections by 1 to 22% (about 0.02 eV at most). 400 eV moved three on Si(100) by about 1%. These values haven't been checked against measurements.", "k_mesh": "1×1", "reaction": "NH₂(surface) + HCl(g) → Cl(surface) + NH₃(g)", "mean_from_the_starting_surface_eV": {"RPA": -0.81, "RPA+rSE": -0.8}}, "run_times": ["r²SCAN+rVV10 relaxation of the starting surface in our DFT code, with other functionals' single points (144 atoms): 499 s on 16 vCPUs (AMD EPYC).", "r²SCAN+rVV10 relaxations of a gas in our DFT code, with other functionals' single points, 6 runs (2 to 4 atoms): 29 to 291 s each on 8 vCPUs (AMD EPYC).", "r²SCAN+rVV10 relaxations with the treatment undone, in our DFT code (144 atoms): 649 s on 16 vCPUs (Intel Xeon).", "HSE06 single points in our DFT code, from r²SCAN+rVV10's states, 2 runs (128 to 144 atoms): 369 to 620 s each on 32 vCPUs (Intel Xeon).", "basin hopping on the learned potentials PET-MAD-XS and PET-MAD-S (1.6), 2 runs (132 atoms): 2,993 to 4,070 s each on 16 vCPUs (AMD EPYC).", "r²SCAN+rVV10 relaxations of a coverage's candidates in our DFT code, with other functionals' single points (132 atoms): 522 s on 16 vCPUs (AMD EPYC).", "relaxations with a learned potential, and not DFT, 3 runs (132 atoms): 1 s each on one shared H100.", "r²SCAN+rVV10 relaxations of the surfaces that products leave behind, in our DFT code, with other functionals' single points (128 atoms): 562 s on 16 vCPUs (Intel Xeon).", "the RPA on PBEsol's orbitals, in our DFT code, 3 runs (2 to 144 atoms): 12 to 41 s each on one H100.", "the RPA on PBEsol's orbitals, in our DFT code (4 atoms): 11 s on one H200."]}